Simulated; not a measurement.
{"formula": "K2LiFeH6", "space_group": "P-3m1", "property": "relaxed structure and formation energy", "method": {"name": "r²SCAN", "program": "dft", "known_error": "On compounds other than oxides and halides in our tests, it missed measured formation enthalpies by 0.06 eV per atom and volumes by 1.6% on average. Its competing phases and elements may have used any of our builds. Put on one zero, their energies agreed within 0.13 meV per atom in nine of ten, but about one magnetic run in fifty ended in another state."}, "notes": ["A learned potential took the relaxation's first steps, and DFT finished it. No distortion of lower symmetry was looked for, except any that an order of spins or orbitals brings, so the crystal may be unstable against one.", "The hull is built from a list of measured and predicted phases of these elements, in the same method. Most of those were relaxed by a learned potential and then loosely by DFT, which in a few left the potential's cell as it was.", "In our tests the cohesive energies of 22 transition metals missed by 0.4 eV per atom on average, and a compound carries its elements' errors in proportion.", "The formation energy leaves out zero-point energy, which matters with so much hydrogen.", "Our list of phases has no other structure of this formula, so none was compared.", "Its gap is called direct or indirect in the zone of the magnetic cell, which is twice as large as the crystal's primitive cell and folds its bands.", "r²SCAN can choose the wrong magnetic order, or give one to a crystal that really has none."], "caution": "Some of these results are doubtful; see the notes after them.", "values": {"formation_energy_eV_per_atom": -0.28, "energy_above_hull_meV_per_atom": 0, "cohesive_energy_eV_per_atom": 2.48, "band_gap_eV": 1.28, "gap_is_direct": false, "least_direct_gap_eV": 1.3, "density_g_per_cm3": 1.87, "volume_Å3_per_atom": 13.08, "magnetic_order": "antiferromagnetic", "kind_of_order_is_decided_in_this_method": true, "net_moment_μB_per_formula_unit": 0.0, "dimensions_of_bonding": 3, "is_polar": false, "nearest_neighbours_Å": {"Fe–H": 1.61, "Li–H": 1.93, "K–H": 2.82}, "neighbours": {"K": "12 H (3 at 2.82, 6 at 2.83 and 3 at 3.37 Å) [distorted KH₁₂ anticuboctahedron]", "Li": "6 H at 1.93 Å", "Fe": "6 H at 1.61 Å [FeH₆ octahedron]", "H": "1 Fe at 1.61 Å, 1 Li at 1.93 Å and 4 K (1 at 2.82, 2 at 2.83 and 1 at 3.37 Å)"}, "shortest_distances_of_other_pairs_Å": {"Li–Fe": 2.39, "K–Fe": 3.42, "K–Li": 3.5, "K–K": 3.89}, "lowest_mixture_of_other_formulas": [{"formula": "K3FeH6", "space_group": "Fm-3m", "share_of_atoms": 0.667, "formation_energy_eV_per_atom": -0.203, "structure_is_from": "Alexandria"}, {"formula": "Li4FeH6", "space_group": "R-3c", "share_of_atoms": 0.275, "formation_energy_eV_per_atom": -0.402, "structure_is_by_analogy": true}, {"formula": "H2", "share_of_atoms": 0.05}, {"formula": "Fe", "share_of_atoms": 0.008}], "energy_above_that_mixture_meV_per_atom": -35}, "structure": {"cell": {"a": 5.619, "c": 4.785}, "sites": [["K", "2d", "1/3", "2/3", 0.276], ["Li", "1a", 0, 0, 0], ["Fe", "1b", 0, 0, 0.5], ["H", "6i", 0.1326, 0.8674, 0.7009]], "relaxed_in": "r²SCAN", "before_relaxation": {"source": "a calculated one, made by putting other elements into a structure from the Materials Project or the Crystallography Open Database and relaxing it with the learned potential PET-OMat", "space_group": "P-3m1", "cell": {"a": 5.698, "c": 4.843}, "sites": [["K", "2d", "1/3", "2/3", 0.2876], ["Li", "1a", 0, 0, 0], ["Fe", "1b", 0, 0, 0.5], ["H", "6i", 0.1319, 0.8681, 0.6992]]}}, "notes_on_the_results": {"notes": ["Through its 6 H, Li shares faces with 2 Fe. Through its 6 H, Fe shares faces with 2 Li. That count leaves out K.", "The formation energy is relative to bcc K, bcc Li, ferromagnetic bcc Fe and H₂ molecules.", "The relaxed crystal is itself among the listed phases, one built by analogy with a form of Rb₂LiFeH₆.", "In its magnetic order, a distortion strains the crystal by up to 0.5% and shifts atoms by up to 0.03 Å, which is averaged out in the structure that is given.", "Without a U, the gap in r²SCAN of a compound with moments on an open d shell can be several times too narrow."]}, "run_times": {"relaxation_and_ground_state": ["r²SCAN single point, 5 runs (10 atoms, spin-polarised): from 17 s (80 k-points) to 28 s (288 k-points, light settings) on 4 vCPUs (Intel Xeon), summing to 1.9 min.", "r²SCAN single point, 3 runs (spin-polarised): from 7 s (20 atoms, 192 k-points, light settings) to 15 s (10 atoms, 825 k-points) on 16 vCPUs, summing to 30 s.", "r²SCAN relaxation (10 atoms, 384 k-points, spin-polarised, 5 steps): 19 s on 16 vCPUs (AMD EPYC).", "r²SCAN single point (10 atoms, 384 k-points, light settings): 8 s on 4 vCPUs (Intel Xeon).", "r²SCAN single point, 7 runs (20 atoms, spin-polarised): from 6 s (192 k-points, light settings) to 32 s (160 k-points) on 16 vCPUs, summing to 92 s.", "r²SCAN relaxation (20 atoms, 32 k-points, spin-polarised, 6 steps): 11 s on 16 vCPUs (Intel Xeon).", "r²SCAN single point with band energies, 2 runs (20 atoms, 160 k-points, spin-polarised): 12 s (bands at 85 k-points) and 50 s (bands at 45 k-points) on 16 vCPUs.", "Together these used 65 vCPU-minutes."]}}